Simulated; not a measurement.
{"title": "A matched pair for the selective deposition of Mo: MoO₂Br₂, with SiMe₂(NMe₂)₂ as the inhibitor, on TiN(100) and on Al₂O₃", "precursor": "MoO₂Br₂ [dibromodioxomolybdenum]", "inhibitor": "SiMe₂(NMe₂)₂ [bis(dimethylamino)dimethylsilane]", "co-reactant": "H₂ [hydrogen]", "series": ["Selective deposition: each precursor, after SiMe₂(NMe₂)₂ [bis(dimethylamino)dimethylsilane], on two surfaces. The first is bare TiN(100), and the second is amorphous Al₂O₃ with 7.2 OH per nm²", "Selective deposition: MoO₂Br₂ [dibromodioxomolybdenum], after each inhibitor, on two surfaces. The first is bare TiN(100), and the second is amorphous Al₂O₃ with 7.2 OH per nm²"], "method": "Plane-wave PAW DFT, on periodic slabs. Learned potentials quenched any glass and proposed the poses and paths, and r²SCAN+rVV10 refined the lowest, so it gives the structures, bond lengths and charges. The other functionals' energies are single points on those structures, with hybrids only where the slab has a gap. A lower pose or path may exist, and only a few sorts of first reaction were searched. On a layer those were up to three sorts at what is left of the surface, and one attack on the inhibitor.", "known_errors": "Such calculations failed our test of whether they predict a measured selectivity. A kinetic rule, which we fixed beforehand, turned their energies into a call of growth on one surface, on the other, or with no selectivity. It was right for 22 of 50 published cases (44%), where always saying “no selectivity” is right for 25. Of the 25 selective cases it got 6 and had 3 backwards, and it called 9 of the other 25 selective. Where all the functionals agreed it was right for 19 of 38. On 24 further cases it got 11, as does that same guess. This tests the slabs, the energies and that rule together, and says nothing of any one energy's accuracy. The simpler comparisons of rates that are given here weren't tested themselves, and neither they nor the methods' agreement should be read as a forecast of whether or where a film grows. Each surface is one small, ideal patch, which is taken to stay as it is. A rate is that of the most reactive site that was found, however scarce, so a face with few such sites can seem as reactive as one with many. Steps, grain boundaries, dirt, later reactions, the precursor's decomposition in the gas and the growth of nuclei are left out, so a ratio of first steps' rates isn't a film's selectivity. This method's transition states missed our check against measurements: r²SCAN+rVV10 put 18 of 19, mostly of small molecules on silicon and metals, lower against the gas than experiments do, and was off by 0.38 eV on average (76% of their mean size, or 3.7 decades in a rate at 250 °C), and rev-vdW-DF2 by 0.30 eV (59%). A second check judged r²SCAN+rVV10's mean errors by pass marks that we fixed beforehand. Its measurements are mostly of small molecules, and its desorptions mostly of weakly bound ones, near 200 K. The 55 free-energy barriers to desorption from metals were 22% off, mostly too high, which passes, but is no better than guessing one value for all (rev-vdW-DF2 was 30% off, mostly too low, and misses). Without Au and Ag r²SCAN+rVV10's error is 32%, which would miss. The 31 on bare oxides and graphite were 18% off, which passes (rev-vdW-DF2 was 29% off, and misses). The 20 prefactors of desorption were 1.5 decades off, mostly too high, which only just passes, but is no better than guessing one value for all. The 16 free-energy barriers to a first reaction on metals were 26% off, mostly too low, which misses (rev-vdW-DF2 was 26% off, mostly too low, and misses). The 14 free-energy barriers to a layer's decomposition on metals were 51% off, mostly too high, which misses, and is no better than guessing one value for all (rev-vdW-DF2 was 50% off, and misses). The worst was four times too high, in a perfect layer that left its fragments no free site, and 3 more layers gave no value. The 10 chances that a precursor reacts at a collision were 4.2 decades off, too high in 8, which misses, and is no better than guessing one value for all (rev-vdW-DF2 was 4.0 decades off, too high in 8, and misses). About half of those references are our estimates from the dose that saturates a face, whereas the calculation is for its best site. The 12 chances that H₂ or CH₄ reacts at a collision with a metal were 1.6 decades off, too high in 12, which passes (rev-vdW-DF2 was 1.0 decades off, too high in 10, and passes). The 43 full layers' densities were 27% off, which misses. On metals the outcome was right for 42 of 43 molecules that react on heating, and 18 of 27 that leave whole, which misses. Another 5 of its slowest cases hadn't ended. No rate was checked for a precursor of Mo, Ru or Hf, on a native oxide, or for any precursor on a layer. The Al₂O₃ slab isn't in its lowest form. The values here count from the slab as it was prepared, unless they say otherwise.", "definitions": "Energies are electronic ones, in eV, with no zero-point term. A binding energy, a top and a reaction energy count from the surface and the molecule apart, and are negative where they lie lower. A reaction's top is its highest saddle, or what stands in for one, and its products may lie higher still. Its barrier is that top above the whole molecule's bound state, as it's given. No barrier was searched between that state and the gas or a path's start, so the desorption barrier is taken as the binding's size. A reaction's values are those of the site where its path was followed, and its product may lie lower at another. A table of the fastest reaction's rates takes each method's own fastest at each temperature. But on a layer each reaction's way in from the gas was followed too, and gives the top where it's the harder step. A layer's loss counts from the intact layer, with any co-reactant apart. It's that of one of the better-held molecules, so a weaker one may go sooner, and the last ones later. A method that has no value for it is given r²SCAN+rVV10's in the fates. Those and the uptakes are a freshly dosed layer's, before any co-reactant. A star marks what is bound to the surface, and ·H a molecule or ligand that has taken up a hydrogen.", "rates": {"about": "Rates are by transition-state theory, from each named method's energies on r²SCAN+rVV10's structures, with a value for each temperature. The spread is the range of the methods' logarithms. rev-vdW-DF2 and optB88-vdW are close kin, so their agreement shows little. Gases are ideal, with their translation, rigid rotation, symmetry number and spin. Calculated vibrations are r²SCAN+rVV10's harmonic ones, of the whole molecule and of the surface's light atoms that it engages. A small imaginary one counts as real, and any under 50 cm⁻¹ is raised to that. Vibrations from the clean face are r²SCAN+rVV10's harmonic ones for the same sort of state without the inhibitor, so they leave out any entropy that crowding takes. Estimated vibrations come from a rule of ours, which turns a gas's rigid motions into soft vibrations and is fitted to calculated ones, so their prefactors are only typical ones. On 919 calculated states, most of them outside that fit, it misses the free energy's thermal part by 12% on average (about 13-fold in a rate at 280 °C), and by far more with bulky ligands, so it's shifted to match a like calculated state where there is one. Every site is taken to cover 0.2 nm², to match the calculated one, to ignore its neighbours and to trap each molecule that strikes it while it's empty. Desorption follows from that by detailed balance. “At once” marks a constant over kT/h, about 10¹³ s⁻¹, where this theory fails and no spread is given. A reaction's rate is how fast an unreacted site is converted for good, if that were its only reaction. A product can fall back until its by-product leaves, or until a further step uses it up, which is assumed to take a second. Only the time that a site spends unreacted is counted, so a rate can exceed that step's. A layer's group that leaves as a molecule counts as lost only once it's in the gas. An H atom that splits off an arriving molecule on a metal is assumed not to return. The rate includes the wait for a molecule, so it can't exceed the collisions, and methods that all reach that limit may still differ on the barrier. Tunnelling, other conformers and a weakly bound molecule's free gliding are left out, so the spread isn't the whole error. These are single steps on an ideal face, and not rates of growth.", "celsius": [250, 400, 550], "pressures_Pa": {"precursor": 10, "inhibitor": 100, "co-reactant": 100}}, "surfaces": {"TiN(100)": {"is": "bare TiN(100)", "work_function_eV": {"r²SCAN+rVV10": 2.79}}, "Al₂O₃": {"is": "amorphous Al₂O₃ with 7.2 OH per nm²", "note": "This is one patch of 1.1 nm² of one glass, whose sites differ from each other and from other patches'.", "slab's_band_edges_from_the_vacuum_eV": {"r²SCAN+rVV10": {"highest_filled": -6.72, "lowest_empty": -2.14}, "HSE06-D3(BJ)": {"highest_filled": -7.6, "lowest_empty": -1.92}}}}, "precursor_on_the_clean_surfaces": {"TiN(100)": {"cell": "1.16 nm², 104 atoms before the gas, 3×3 k-points and 540 eV", "whole_molecule": {"held_by": "2 bonds between its O and the face's Ti, 1 bond between its Mo and the face's N and 2 bonds between its Br and the face's Ti", "shortest_distances_Å": {"its O to the face's Ti": 1.9, "its Mo to the face's N": 2.03, "its Br to the face's Ti": 2.62}, "its_most_stretched_bond": "Mo–Br, by 12%", "bader_charge_of_the_bound_molecule_e": -1.55, "binding_energy_eV": {"r²SCAN+rVV10": -4.87, "rev-vdW-DF2": -4.15, "optB88-vdW": -4.35, "spread": "0.72 eV (15%)"}, "vibrations": "calculated", "desorption": {"log10_prefactor_per_second_at_400_C": 18.5, "log10_rate_constant_per_second": {"r²SCAN+rVV10": [-27.2, -17.0, -10.6], "rev-vdW-DF2": [-20.3, -11.6, -6.2], "optB88-vdW": [-22.2, -13.1, -7.4], "spread": [6.9, 5.4, 4.4]}}}, "fastest_reaction_by_r²SCAN+rVV10_at_400_C": {"equation": "MoO₂Br₂ → MoO₂Br* + Br*", "doubts": ["Some of these results are doubtful; see the notes after them."], "sort": "scission of its Mo–Br bond", "lengths_at_its_top_Å": {"Mo–Br, parting": 4.06}, "bader_charge_of_the_gas's_atoms_at_its_end_e": -1.63, "reaction_energy_eV": {"r²SCAN+rVV10": -4.33, "rev-vdW-DF2": -3.59, "optB88-vdW": -3.83, "spread": "0.74 eV (17%)"}, "vibrations": "calculated", "log10_prefactor_per_second_at_400_C": 12.6, "notes_on_the_results": {"doubts": ["By r²SCAN+rVV10 at 400 °C its product mostly falls back, so its rate rests on the assumed further step, and would be higher if that is quicker."]}}}, "Al₂O₃": {"cell": "1.11 nm², 111 atoms before the gas, 1×1 k-points and 540 eV", "doubts": ["Some of these results are doubtful; see the notes after them."], "whole_molecule": {"held_by": "1 bond between its Mo and the face's O and 2 hydrogen bonds between its Br and the face's H", "shortest_distances_Å": {"its Mo to the face's O": 2.11, "its Br to the face's H": 2.46}, "its_most_stretched_bond": "Mo–Br, by 6%", "bader_charge_of_the_bound_molecule_e": -0.18, "binding_energy_eV": {"r²SCAN+rVV10": -1.74, "rev-vdW-DF2": -1.42, "optB88-vdW": -1.64, "HSE06-D3(BJ)": -1.93, "ωB97M-V": -1.8, "spread": "0.51 eV (29%)"}, "vibrations": "calculated", "desorption": {"log10_prefactor_per_second_at_400_C": 18.1, "log10_rate_constant_per_second": {"r²SCAN+rVV10": [3.0, 6.4, 8.5], "rev-vdW-DF2": [6.0, 8.8, 10.4], "optB88-vdW": [3.9, 7.1, 9.1], "HSE06-D3(BJ)": [1.1, 4.9, 7.3], "ωB97M-V": [2.4, 5.9, 8.1], "spread": [4.9, 3.9, 3.1]}}}, "fastest_reaction_by_r²SCAN+rVV10_at_400_C": {"equation": "O–H* + MoO₂Br₂ → O–MoO₂Br* + HBr", "sort": "exchange of its Br with the face's O–H", "lengths_at_its_top_Å": {"O–H, parting": 1.2, "H–Br, forming": 1.72, "Mo–O, forming": 1.9}, "reaction_energy_with_the_by_product_in_the_gas_eV": {"r²SCAN+rVV10": -0.97, "rev-vdW-DF2": -0.8, "optB88-vdW": -0.93, "HSE06-D3(BJ)": -1.08, "ωB97M-V": -1.01, "spread": "0.28 eV (29%)"}, "desorption_barrier_of_the_by_product_eV": {"r²SCAN+rVV10": 0.5, "rev-vdW-DF2": 0.45, "optB88-vdW": 0.53, "HSE06-D3(BJ)": 0.56, "ωB97M-V": 0.48, "spread": "0.11 eV (22%)"}, "vibrations": "calculated", "log10_prefactor_per_second_at_400_C": 13.4}, "other_reactions": [{"equation": "O–H* + MoO₂Br₂ → O–MoOBr₂(OH)*", "r²SCAN+rVV10": {"reaction_energy_eV": -1.03}, "notes_on_the_results": {"doubts": ["At 400 °C its product mostly falls back."]}}, {"equation": "MoO₂Br₂ → MoO₂Br* + Br*", "doubts": ["Some of these results are doubtful; see the notes after them."], "r²SCAN+rVV10": {"reaction_energy_eV": -1.58}, "notes_on_the_results": {"doubts": ["At 400 °C its product mostly falls back.", "Its reaction energy is that of a lower form of the product, to which no way was calculated."]}}], "notes_on_the_results": {"doubts": ["One of the face's protons moved to, or well towards, another atom under the bound molecule. The binding includes that, and no barrier to it was searched for.", "D3's coefficients for Mo switch near these structures, by a step of about 0.10 eV for each such atom, so HSE06-D3(BJ)'s values are less sure."]}}}, "inhibitor_on_the_clean_surfaces": {"TiN(100)": {"cell": "1.16 nm², 104 atoms before the gas, 3×3 k-points and 510 eV", "whole_molecule": {"held_by": "2 bonds between its N and the face's Ti", "shortest_distances_Å": {"its N to the face's Ti": 2.5}, "its_most_stretched_bond": "Si–N, by 4%", "bader_charge_of_the_bound_molecule_e": -0.07, "binding_energy_eV": {"r²SCAN+rVV10": -1.43, "rev-vdW-DF2": -1.17, "optB88-vdW": -1.4, "spread": "0.26 eV (18%)"}, "vibrations": "calculated", "desorption": {"log10_prefactor_per_second_at_400_C": 20.2, "log10_rate_constant_per_second": {"r²SCAN+rVV10": [7.8, 10.6, 12.3], "rev-vdW-DF2": [10.3, 12.5, "at once"], "optB88-vdW": [8.2, 10.9, 12.6], "spread": [2.5, 1.9, null]}}}, "fastest_reaction_by_r²SCAN+rVV10_at_400_C": {"equation": "SiMe₂(NMe₂)₂ → SiMe₂(NMe₂)* + NMe₂*", "doubts": ["Some of these results are doubtful; see the notes after them."], "sort": "scission of its Si–NMe₂ bond", "lengths_at_its_top_Å": {"Si–N, parting": 2.28}, "bader_charge_of_the_gas's_atoms_at_its_end_e": 0.17, "reaction_energy_eV": {"r²SCAN+rVV10": -1.52, "rev-vdW-DF2": -1.19, "optB88-vdW": -1.42, "spread": "0.33 eV (22%)"}, "vibrations": "calculated", "log10_prefactor_per_second_at_400_C": 11.1, "notes_on_the_results": {"doubts": ["By r²SCAN+rVV10 at 400 °C its product mostly falls back, so its rate rests on the assumed further step, and would be higher if that is quicker.", "Its reaction energy is that of a lower form of the product, to which no way was calculated."]}}, "other_reactions": [{"equation": "SiMe₂(NMe₂)₂ → C₆H₁₇N₂Si* + H*, by C–H scission, with the H going to the face's N", "r²SCAN+rVV10": {"reaction_energy_eV": -0.26}, "notes_on_the_results": {"doubts": ["At 400 °C its product mostly falls back."]}}, {"equation": "SiMe₂(NMe₂)₂ → C₆H₁₇N₂Si* + H*, by C–H scission, on the face's metal atoms", "r²SCAN+rVV10": {"reaction_energy_eV": -1.25}}]}, "Al₂O₃": {"cell": "1.11 nm², 111 atoms before the gas, 1×1 k-points and 540 eV", "whole_molecule": {"held_by": "1 bond between its N and the face's Al and 1 hydrogen bond between its N and the face's H", "shortest_distances_Å": {"its N to the face's Al": 2.14, "its N to the face's H": 1.72}, "its_most_stretched_bond": "Si–N, by 6%", "bader_charge_of_the_bound_molecule_e": 0.06, "binding_energy_eV": {"r²SCAN+rVV10": -1.41, "rev-vdW-DF2": -1.26, "optB88-vdW": -1.57, "HSE06-D3(BJ)": -1.4, "ωB97M-V": -1.52, "spread": "0.31 eV (22%)"}, "vibrations": "calculated", "desorption": {"log10_prefactor_per_second_at_400_C": 20.9, "log10_rate_constant_per_second": {"r²SCAN+rVV10": [8.9, 11.6, "at once"], "rev-vdW-DF2": [10.3, 12.7, "at once"], "optB88-vdW": [7.4, 10.4, 12.3], "HSE06-D3(BJ)": [9.0, 11.6, "at once"], "ωB97M-V": [7.8, 10.7, 12.5], "spread": [2.9, 2.3, null]}}}, "fastest_reaction_by_r²SCAN+rVV10_at_400_C": {"equation": "O–H* + SiMe₂(NMe₂)₂ → O–SiMe₂(NMe₂)* + HNMe₂", "sort": "exchange of its NMe₂ with the face's O–H", "lengths_at_its_top_Å": {"O–H, parting": 1.28, "H–N, forming": 1.19, "Si–O, forming": 2.71}, "desorption_barrier_of_the_by_product_eV": {"r²SCAN+rVV10": 0.49, "rev-vdW-DF2": 0.39, "optB88-vdW": 0.53, "HSE06-D3(BJ)": 0.47, "ωB97M-V": 0.49, "spread": "0.14 eV (29%)"}, "vibrations": "calculated", "log10_prefactor_per_second_at_400_C": 11.6}, "other_reactions": [{"equation": "SiMe₂(NMe₂)₂ → SiMe₂(NMe₂)* + NMe₂*, with one of the face's OH pulled off it and onto the Si in the product's settled form, so that the unit has no bond to the face", "doubts": ["Some of these results are doubtful; see the notes after them."], "r²SCAN+rVV10": {"reaction_energy_eV": -1.44}, "notes_on_the_results": {"doubts": ["One of its bonds parts where no saddle was located, so its saddle is that of another stage.", "Its product is a neutral SiC₄H₁₃NO with no bond to the face, which could desorb. That wasn't calculated, so its rate isn't that of anything's staying, and leaves out any escape before that product falls back.", "Its reaction energy is that of a lower form of the product, to which no way was calculated."]}}]}}, "inhibitor_layers": {"TiN(100)": {"form": "a layer of SiC₄H₁₂N and C₂H₆N from SiMe₂(NMe₂)₂, held by Si–N and N–Ti bonds (SiMe₂(NMe₂)₂ → SiC₄H₁₂N* + C₂H₆N*)", "molecules_in_the_cell": 2, "molecules_per_nm2": 1.1, "height_Å": 4.0, "bonds_to_the_face_of_its_largest_fragment": {"Si–N": {"for_each_molecule": 1.0, "mean_Å": 1.73}, "N–Ti": {"for_each_molecule": 1.0, "mean_Å": 2.36}}, "share_of_the_face_hidden_from_above": 0.72, "widest_opening_from_above_Å": 2.9, "widest_opening_with_one_missing_Å": 9.0, "energy_of_adding_the_first_eV": {"r²SCAN+rVV10": -1.53, "rev-vdW-DF2": -1.19, "optB88-vdW": -1.41, "spread": "0.34 eV (22%)"}, "loss_by_heat": {"equation": "C₄H₁₂NSi* → CH₃* + C₃H₉NSi*", "doubts": ["Only the scission of one of each molecule's Si–C bonds was searched. Its other bonds may part far sooner.", "Some of these results are doubtful; see the notes after them."], "reaction_energy_eV": {"r²SCAN+rVV10": 1.44, "rev-vdW-DF2": 1.49, "optB88-vdW": 1.44, "spread": "0.05 eV (3%)"}, "vibrations": "calculated and estimated", "log10_rate_of_crossing_its_top_per_molecule_per_second": {"r²SCAN+rVV10": [-3.3, 0.3, 2.7], "rev-vdW-DF2": [-3.5, 0.2, 2.5], "optB88-vdW": [-3.6, 0.1, 2.4], "spread": [0.3, 0.2, 0.3]}, "notes_on_the_results": {"doubts": ["By r²SCAN+rVV10 at 400 °C its product mostly falls back, so its rate of crossing is an upper limit on its decomposing by this path.", "In C₄H₁₂NSi* → CH₃* + C₃H₉NSi* nothing was followed to the gas. Its products lie where the path ended, which may be far above their lowest places. So the molecule may decompose nearly as fast as it crosses that top."]}}, "loss_by_H₂": {"equation": "C₄H₁₂NSi* + H₂ → C₄H₁₃NSi + H*", "reaction_energy_with_the_by_product_in_the_gas_eV": {"r²SCAN+rVV10": 2.09, "rev-vdW-DF2": 1.86, "optB88-vdW": 2.05, "spread": "0.23 eV (11%)"}, "vibrations": "calculated", "log10_rate_per_molecule_per_second": {"r²SCAN+rVV10": [-19.1, -14.0, -10.7], "rev-vdW-DF2": [-18.4, -13.4, -10.2], "optB88-vdW": [-18.4, -13.4, -10.2], "spread": [0.7, 0.6, 0.5]}, "notes_on_the_results": {"doubts": ["Bonds other than its own changed too, and the energies include that."]}}}, "Al₂O₃": {"form": "a layer of SiC₄H₁₂N from SiMe₂(NMe₂)₂, held by Si–O bonds, in place of some of the face's H (SiMe₂(NMe₂)₂ + H* → SiC₄H₁₂N* + C₂H₇N)", "molecules_in_the_cell": 2, "molecules_per_nm2": 1.8, "height_Å": 3.6, "bonds_to_the_face": {"Si–O": {"for_each_molecule": 1.0, "mean_Å": 1.65}}, "hydrogen_bonds": {"the face's O–H to its N": {"for_each_molecule": 1.0, "mean_Å": 2.12}}, "share_of_the_face_hidden_from_above": 0.73, "widest_opening_from_above_Å": 3.0, "widest_opening_with_one_missing_Å": 7.0, "face's_protons_left_in_the_cell": {"O–H": 6}, "energy_of_adding_the_first_eV": {"r²SCAN+rVV10": -1.49, "rev-vdW-DF2": -1.36, "optB88-vdW": -1.55, "HSE06-D3(BJ)": -1.55, "ωB97M-V": -1.46, "spread": "0.19 eV (13%)"}, "loss_by_heat": {"equation": "C₄H₁₂NOSi* + H* → C₄H₁₃NOSi", "doubts": ["Some of these results are doubtful; see the notes after them."], "note": "In r²SCAN+rVV10 its top is crossed far faster than this, and the rate is set by the escape of what leaves.", "reaction_energy_with_the_by_product_adsorbed_eV": {"r²SCAN+rVV10": 0.38, "rev-vdW-DF2": 0.32, "optB88-vdW": 0.3, "HSE06-D3(BJ)": 0.41, "ωB97M-V": 0.39, "spread": "0.11 eV (29%)"}, "reaction_energy_with_the_by_product_in_the_gas_eV": {"r²SCAN+rVV10": 1.76, "rev-vdW-DF2": 1.56, "optB88-vdW": 1.81, "HSE06-D3(BJ)": 1.86, "ωB97M-V": 1.78, "spread": "0.30 eV (17%)"}, "vibrations": "calculated", "log10_rate_per_molecule_per_second": {"r²SCAN+rVV10": [3.5, 7.0, 9.2], "rev-vdW-DF2": [5.4, 8.5, 10.4], "optB88-vdW": [3.0, 6.6, 8.8], "HSE06-D3(BJ)": [2.5, 6.2, 8.6], "ωB97M-V": [3.3, 6.9, 9.0], "spread": [2.9, 2.3, 1.8]}, "notes_on_the_results": {"doubts": ["The layer is crowded, in that its weakest molecule gains 0.3 eV less than a lone one in r²SCAN+rVV10. Any one molecule's loss can relieve that, so a fast loss may only thin the layer."]}}, "loss_by_H₂": {"equation": "C₄H₁₂NOSi* + H₂ → C₄H₁₃NOSi + H*", "doubts": ["Where a top has no imaginary vibration, its softest one is taken as the reaction's.", "Some of these results are doubtful; see the notes after them."], "reaction_energy_with_the_by_product_in_the_gas_eV": {"r²SCAN+rVV10": 2.37, "rev-vdW-DF2": 2.23, "optB88-vdW": 2.53, "HSE06-D3(BJ)": 2.31, "ωB97M-V": 2.36, "spread": "0.30 eV (13%)"}, "vibrations": "calculated", "log10_rate_per_molecule_per_second": {"r²SCAN+rVV10": [-15.1, -11.0, -8.4], "rev-vdW-DF2": [-15.1, -11.0, -8.4], "optB88-vdW": [-15.6, -11.3, -8.6], "HSE06-D3(BJ)": [-14.5, -10.5, -8.0], "ωB97M-V": [-14.6, -10.6, -8.1], "spread": [1.1, 0.8, 0.6]}, "notes_on_the_results": {"doubts": ["Its top has no imaginary vibration among the atoms that were moved, so it's very flat, or needs more of the face to move.", "The layer is crowded, in that its weakest molecule gains 0.3 eV less than a lone one in r²SCAN+rVV10. Any one molecule's loss can relieve that, so a fast loss may only thin the layer."]}}}}, "precursor_on_a_full_layer": {"TiN(100)": {"note": "These take the layer as given, though r²SCAN+rVV10 doesn't show it to stay at 400 or 550 °C.", "cell": "1.78 nm², with 214 atoms in the slab and its layer, 2×2 k-points and a cutoff of 540 eV", "not_searched": ["No further reaction was searched, since in the learned potential the precursor reacts freely with the face itself."], "whole_molecule": {"held_by": "bonding of its O to the face's Ti, bonding of its Mo to the face's N and bonding of its Br to the face's Ti", "shortest_distances_Å": {"its Mo to the face's N": 2.19, "its O to the face's Ti": 1.87}, "height_of_its_Mo_above_the_undisturbed_layer's_highest_heavy_atom_Å": -0.9, "bader_charge_of_the_bound_molecule_e": -1.57, "binding_energy_eV": {"r²SCAN+rVV10": -4.1, "rev-vdW-DF2": -3.38, "optB88-vdW": -3.66, "spread": "0.72 eV (18%)"}, "vibrations": "estimated", "desorption": {"log10_prefactor_per_second_at_400_C": 19.1, "log10_rate_constant_per_second": {"r²SCAN+rVV10": [-19.7, -11.1, -5.6], "rev-vdW-DF2": [-12.8, -5.7, -1.2], "optB88-vdW": [-15.4, -7.7, -2.9], "spread": [6.9, 5.4, 4.4]}}}}, "Al₂O₃": {"note": "These take the layer as given, though r²SCAN+rVV10 doesn't show it to stay at 250 or 400 or 550 °C.", "cell": "1.11 nm², with 145 atoms in the slab and its layer, 1×1 k-points and a cutoff of 540 eV", "doubts": ["Some of these results are doubtful; see the notes after them."], "not_searched": ["The clean face's reaction O–H* + MoO₂Br₂ → O–MoOBr₂(OH)* wasn't searched here.", "The products of scission of its Mo–Br bond didn't keep their bonds as DFT relaxed them."], "whole_molecule": {"held_by": "bonding of its Mo to the face's O, hydrogen bonding of its O to the face's H and hydrogen bonding of its Br to the face's H", "shortest_distances_Å": {"its Br to the face's H": 2.69, "its O to the face's H": 2.02, "its Mo to the face's O": 2.03}, "height_of_its_Mo_above_the_undisturbed_layer's_highest_heavy_atom_Å": -1.3, "bader_charge_of_the_bound_molecule_e": -0.22, "binding_energy_eV": {"r²SCAN+rVV10": -1.31, "rev-vdW-DF2": -1.03, "optB88-vdW": -1.26, "HSE06-D3(BJ)": -1.53, "spread": "0.50 eV (38%)"}, "vibrations": "estimated", "desorption": {"log10_prefactor_per_second_at_400_C": 17.6, "log10_rate_constant_per_second": {"r²SCAN+rVV10": [5.5, 8.2, 9.9], "rev-vdW-DF2": [8.3, 10.4, 11.7], "optB88-vdW": [6.1, 8.6, 10.3], "HSE06-D3(BJ)": [3.4, 6.6, 8.6], "spread": [4.9, 3.8, 3.1]}}}, "fastest_reaction_by_r²SCAN+rVV10_at_400_C": {"equation": "O–H* + MoO₂Br₂ → O–MoO₂Br* + HBr", "doubts": ["Some of these results are doubtful; see the notes after them."], "sort": "exchange of its Br with the face's O–H", "lengths_at_its_top_Å": {"O–H, parting": 2.15, "H–Br, forming": 1.43, "Mo–O, forming": 1.83}, "reaction_energy_with_the_by_product_in_the_gas_eV": {"r²SCAN+rVV10": -0.16, "rev-vdW-DF2": -0.05, "optB88-vdW": -0.19, "HSE06-D3(BJ)": -0.35, "spread": "0.30 eV (188%)"}, "vibrations": "calculated and from the clean face and estimated", "log10_prefactor_per_second_at_400_C": 13.2, "notes_on_the_results": {"doubts": ["Its saddle wasn't followed down to the reactants and the products.", "In DFT its products didn't keep the equation's bonds while they lay together on the surface, so only their energy apart is given.", "Other bonds changed too, or an inhibitor was pushed up, and the energies include that."]}}, "notes_on_the_results": {"doubts": ["A proton of the surface has already moved in the bound state, from which no path was searched, so a barrier from it is an upper limit, and a rate that waits on it a lower one.", "Other bonds changed too, or an inhibitor was pushed up, and the energies include that."]}}}, "precursor_on_a_layer_with_one_molecule_missing": {"TiN(100)": {"note": "These take the layer as given, though r²SCAN+rVV10 doesn't show it to stay at 400 or 550 °C.", "cell": "1.78 nm², with 187 atoms in the slab and its layer, 2×2 k-points and a cutoff of 540 eV", "not_searched": ["No further reaction was searched, since in the learned potential the precursor reacts freely with the face itself."], "whole_molecule": {"held_by": "bonding of its O to the face's Ti, bonding of its Mo to the face's N and bonding of its Br to the face's Ti", "shortest_distances_Å": {"its Mo to the face's N": 2.05, "its O to the face's Ti": 1.9}, "height_of_its_Mo_above_the_undisturbed_layer's_highest_heavy_atom_Å": -1.0, "bader_charge_of_the_bound_molecule_e": -1.66, "binding_energy_eV": {"r²SCAN+rVV10": -5.11, "rev-vdW-DF2": -4.35, "optB88-vdW": -4.59, "spread": "0.76 eV (15%)"}, "vibrations": "estimated", "desorption": {"log10_prefactor_per_second_at_400_C": 19.1, "log10_rate_constant_per_second": {"r²SCAN+rVV10": [-29.5, -18.6, -11.8], "rev-vdW-DF2": [-22.1, -12.9, -7.1], "optB88-vdW": [-24.4, -14.7, -8.6], "spread": [7.4, 5.7, 4.7]}}}, "fastest_reaction_by_r²SCAN+rVV10_at_400_C": {"equation": "MoO₂Br₂ → MoO₂Br* + Br*", "doubts": ["Some of these results are doubtful; see the notes after them."], "sort": "scission of its Mo–Br bond", "lengths_at_its_top_Å": {"Mo–Br, parting": 4.0}, "reaction_energy_eV": {"r²SCAN+rVV10": -4.54, "rev-vdW-DF2": -3.79, "optB88-vdW": -4.07, "spread": "0.75 eV (17%)"}, "vibrations": "from the clean face and estimated", "log10_prefactor_per_second_at_400_C": 13.2, "notes_on_the_results": {"doubts": ["By r²SCAN+rVV10 at 400 °C its product mostly falls back, so its rate rests on the assumed further step, and would be higher if that is quicker."]}}}, "Al₂O₃": {"note": "These take the layer as given, though r²SCAN+rVV10 doesn't show it to stay at 250 or 400 or 550 °C.", "cell": "1.11 nm², with 128 atoms in the slab and its layer, 1×1 k-points and a cutoff of 540 eV", "doubts": ["Some of these results are doubtful; see the notes after them."], "not_searched": ["The clean face's reaction O–H* + MoO₂Br₂ → O–MoOBr₂(OH)* wasn't searched here."], "whole_molecule": {"held_by": "bonding of its Mo to the face's O, bonding of its O to the face's Al, hydrogen bonding of its Br to the face's H and hydrogen bonding of its O to the face's H", "shortest_distances_Å": {"its Br to the face's H": 2.48, "its O to the face's Al": 2.33, "its Mo to the face's O": 2.07}, "height_of_its_Mo_above_the_undisturbed_layer's_highest_heavy_atom_Å": -2.0, "bader_charge_of_the_bound_molecule_e": -0.21, "binding_energy_eV": {"r²SCAN+rVV10": -1.56, "rev-vdW-DF2": -1.23, "optB88-vdW": -1.48, "HSE06-D3(BJ)": -1.74, "spread": "0.51 eV (33%)"}, "vibrations": "estimated", "desorption": {"log10_prefactor_per_second_at_400_C": 18.4, "log10_rate_constant_per_second": {"r²SCAN+rVV10": [3.8, 7.1, 9.1], "rev-vdW-DF2": [7.0, 9.6, 11.2], "optB88-vdW": [4.6, 7.7, 9.6], "HSE06-D3(BJ)": [2.1, 5.7, 8.0], "spread": [4.9, 3.9, 3.2]}}}, "fastest_reaction_by_r²SCAN+rVV10_at_400_C": {"equation": "O–H* + MoO₂Br₂ → O–MoO₂Br* + HBr", "doubts": ["Some of these results are doubtful; see the notes after them."], "sort": "exchange of its Br with the face's O–H", "lengths_at_its_top_Å": {"O–H, parting": 1.15, "H–Br, forming": 1.74, "Mo–O, forming": 1.9}, "reaction_energy_with_the_by_product_in_the_gas_eV": {"r²SCAN+rVV10": -0.87, "rev-vdW-DF2": -0.72, "optB88-vdW": -0.88, "HSE06-D3(BJ)": -1.05, "spread": "0.33 eV (38%)"}, "desorption_barrier_of_the_by_product_eV": {"r²SCAN+rVV10": 0.42, "rev-vdW-DF2": 0.34, "optB88-vdW": 0.43, "HSE06-D3(BJ)": 0.45, "spread": "0.11 eV (26%)"}, "vibrations": "calculated and from the clean face and estimated", "log10_prefactor_per_second_at_400_C": 13.2, "notes_on_the_results": {"doubts": ["Other bonds changed too, or an inhibitor was pushed up, and the energies include that."]}}, "other_reactions": [{"equation": "MoO₂Br₂ → MoO₂Br* + Br*", "doubts": ["Some of these results are doubtful; see the notes after them."], "r²SCAN+rVV10": {"reaction_energy_eV": -1.16}, "notes_on_the_results": {"doubts": ["At 400 °C its product mostly falls back.", "Other bonds changed too, or an inhibitor was pushed up, and the energies include that."]}}, {"equation": "O–[C₄H₁₂NSi]* + MoO₂Br₂ → O–MoOBr₂(O[C₄H₁₂NSi])*, where the inhibitor's group is in square brackets", "doubts": ["Some of these results are doubtful; see the notes after them."], "r²SCAN+rVV10": {"reaction_energy_eV": -1.04}, "notes_on_the_results": {"doubts": ["At 400 °C its product mostly falls back.", "Its saddle wasn't followed down to the reactants and the products.", "Other bonds changed too, or an inhibitor was pushed up, and the energies include that."]}}], "notes_on_the_results": {"doubts": ["A proton of the surface has already moved in the bound state, from which no path was searched, so a barrier from it is an upper limit, and a rate that waits on it a lower one.", "Other bonds changed too, or an inhibitor was pushed up, and the energies include that."]}}}, "comparison": {"about": "These are calculated steps on ideal slabs, and no forecast of whether or where a film grows, even where the methods agree. A rule that we built on such steps called 22 of 50 published cases of selective deposition rightly (44%), where always saying “no selectivity” gets 25. What follows comes from the same states as the rates above. The precursor's uptake is how often an empty site gains it for at least a second. Where the bound molecule stays that long, every collision is assumed to count, less any that a calculated saddle before that state turns back. Otherwise it's the collisions times the chance of its likeliest reaction that leaves its central atom there. It has a range where a product can fall back or carry that atom off, or where the whole molecule, if it ignored its neighbours, would fill most sites but leaves within a second, as the further step that uses that state up takes a second or no time. Where r²SCAN+rVV10 has a by-product leave within that second, its calculated exit is the further step, and gives no range. By our own criterion the inhibitor stays where a lone molecule takes the layer's form within 100 s at 100 Pa, and then can't return to the gas within a second. A form that loses an H to a metal, or an acidic one to a bare metallic nitride's N or a metal's adsorbed O (whose hop to the metal is assumed), stays instead unless it's over 0.2 eV uphill in free energy, with that H adsorbed or gone as H₂ at 0.1 Pa, and always where we lack the H's energy. The layer is then taken to be complete, unless heat removes one of its molecules, or takes one over the top of a scission on a metal (other than a β hydrogen's), within a second, which may only thin it, and the precursor then has no rate. Nor has it where a form that wouldn't last crosses such a top, or loses one of two fragments other than H, sooner than it returns to the gas. Otherwise, where no form stays the surface is taken to be clean, though a few molecules may still break there, and where only another form does, whose layer wasn't calculated, the precursor has no rate. A layer is full by our own cut-off on what a further molecule gains, and a missing molecule's site is as it was before the inhibitor came. Further bonds, cross-links and reactions of a molecule's leftover ligands are left out, and only a few sorts of loss were searched. A form that has given off a by-product is assumed not to return, though on a hydroxylated oxide it might, by taking a neighbouring OH's proton.", "the_inhibitor's_fate": {"TiN(100)": {"note": "These leave out a possible way of decomposing, which wasn't searched.", "r²SCAN+rVV10": ["stays", "doesn't stay", "doesn't stay"], "rev-vdW-DF2": ["doesn't stay", "doesn't stay", "doesn't stay"], "optB88-vdW": ["stays", "doesn't stay", "doesn't stay"]}, "Al₂O₃": {"r²SCAN+rVV10": ["thins or decomposes", "thins or decomposes", "thins or decomposes"], "rev-vdW-DF2": ["thins or decomposes", "thins or decomposes", "thins or decomposes"], "optB88-vdW": ["thins or decomposes", "thins or decomposes", "thins or decomposes"], "HSE06-D3(BJ)": ["thins or decomposes", "thins or decomposes", "thins or decomposes"], "ωB97M-V": ["thins or decomposes", "thins or decomposes", "thins or decomposes"]}}, "log10_of_the_precursor's_uptake_on_TiN(100)_over_that_on_Al₂O₃": {"without the inhibitor": {"r²SCAN+rVV10": [0.0, 0.0, 0.0], "rev-vdW-DF2": [0.0, 0.1, 0.5], "optB88-vdW": [0.0, 0.0, 0.1], "spread": [0.0, 0.1, 0.5]}}, "at_400_C": {"the inhibitor": "By r²SCAN+rVV10, on TiN(100) the inhibitor doesn't stay, and on Al₂O₃ it thins or decomposes. On Al₂O₃ heat removes a better-held molecule of the layer in about 10^-7 s (C₄H₁₂NOSi* + H* → C₄H₁₃NOSi, +1.8 eV). What that leaves can differ from the calculated gap.", "without the inhibitor": "By r²SCAN+rVV10, on TiN(100) the precursor binds by 4.9 eV and stays, and is assumed to be taken up at every collision, which is an upper limit, as any barrier on its way in is left out. On Al₂O₃ the precursor is taken up by reacting (O–H* + MoO₂Br₂ → O–MoO₂Br* + HBr), at about 10^4 s⁻¹. Its calculated uptake is within tenfold on the two by all 3 methods. It's over 1 s⁻¹ on both by all 3 methods."}}, "run_times": {"about": "Measured hours of all the calculations that this pair draws on, most of which other records share. A card is a GPU.", "programs": ["dft", "dft", "PET-MAD-S 1.6.0", "simple-dftd3 1.7"], "r²SCAN+rVV10": {"core_hours": 1318.37}, "rev-vdW-DF2": {"core_hours": 111.69}, "optB88-vdW": {"core_hours": 122.97}, "HSE06-D3(BJ)": {"core_hours": 33.53, "card_hours": 0.15}, "ωB97M-V": {"core_hours": 32.12, "card_hours": 0.24}, "searches, and other runs": {"core_hours": 772.98, "card_hours": 0.32}}}